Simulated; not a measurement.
{"formula": "CeH2Cl6", "space_group": "C2/c", "property": "Bader charges", "method": {"name": "r²SCAN+rVV10, with Bader's analysis of the density", "program": "our DFT code", "known_error": "In our tests on over 100 crystals, our DFT code's and VASP's mean charges of an element differed by 0.01 e in the median, and by about 0.3 e at most, in perchlorates, where our DFT code's match a calculation with all the electrons."}, "notes": ["Sites are numbered by element in the order of the structure's list, and are given only where an element's atoms differ by 0.05 e or more.", "A Bader charge is not an oxidation state: in a salt it's usually smaller, and in an alloy it also counts how the atoms share the space.", "Our own script averages the atoms' charges, and gives any maximum of the density on a bond between two like atoms of a non-metal or metalloid to those atoms.", "The remaining notes are on the crystal's structure and ground state.", "The gap of a halide in r²SCAN+rVV10 is typically 25 to 35% too narrow, by our tests."], "structure": {"cell": {"a": 12.496, "b": 10.941, "c": 6.461, "beta": 99.42}, "sites": [["Ce", "4e", 0, 0.1249, 0.25], ["H", "8f", 0.1236, 0.4793, 0.4639], ["Cl", "8f", 0.1177, 0.0686, 0.6237], ["Cl", "8f", 0.1312, 0.263, 0.1112], ["Cl", "8f", 0.1273, 0.4049, 0.6204]], "relaxed_in": "r²SCAN+rVV10", "starting_structure": "a calculated one from the Alexandria database"}, "values": {"mean_charges_e": {"Ce": 2.2, "H": 0.35, "Cl": -0.48}, "charges_of_unlike_sites_e": {"Cl1": -0.58, "Cl2": -0.52, "Cl3": -0.35}, "mean_basin_volumes_Å3": {"Ce": 18.0, "H": 4.5, "Cl": 31.7}}, "ground_state": {"method": "r²SCAN+rVV10", "program": "our DFT code", "energy_above_hull_meV_per_atom": 48, "magnetic_order": "none"}, "run_times": {"this_property": ["Our DFT code, r²SCAN+rVV10 single point with Bader charges (18 atoms, 90 k-points): 52 s on 16 vCPUs (Intel Xeon)."]}}